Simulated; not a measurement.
{"material": "amorphous SiO₂/largely crystalline HfO₂ with an oxide layer of 75% Pa and 25% Eu", "family": "dipole layers between amorphous silica and largely crystalline hafnia", "design": {"dopant": "Pa", "codopant": "Eu", "share": 25}, "added_cations_1e14_per_cm2": {"Eu": 1.81, "Pa": 5.44}, "method": "Learned potentials made this structure. NEP89 quenched the two films, and PET-MAD relaxed them, and then, with every mass set to 25 u, melted the middle of the stack at 5000 K, held it at 3200 K for 4.5 ps, cooled it to 1400 K in 9 ps and then to 100 K, and relaxed it. r²SCAN in VASP at 420 eV (PAW, Γ point, dipole correction) then relaxed it for up to 12 steps, towards 0.12 eV/Å. Atoms tagged 0 stayed where the potentials put them, and those tagged 2 moved as one body. A threshold shift is the vacuum step of a blank, which is the same stack with a layer of HfO₂, less this stack's. The learned potential is poor for open 4f shells, so it melted Y in place of Eu, and only the DFT relaxation tells the two apart. There Eu is trivalent, with its 4f electrons held in the core, so their levels are left out of the gap. Our DFT code has no PAW file of Eu, Gd or Yb with 4f in the core, so VASP calculated these cells. The undoped ones are our DFT code's.", "check_against_measurements": "This method missed its check: for six elements, differences between mean shifts were 0.32 V off, where 0.25 was allowed and predicting no change gives 0.44. That supports a large change's direction, and not its size. The other quantities are unchecked. No measured shift was compared for Eu. No measured shift was compared for Pa.", "limits": "There is no silicon channel, gate metal or fixed charge, and the layer was put at the interface by hand. The potentials have no explicit long-range electrostatics. PET-MAD's energies favour large dipoles more than r²SCAN's do, so it probably exaggerates differences between layers. The slab's free faces can set its gap. The melt's height is fixed by an assumed volume for each oxide, which the added thickness mostly repeats.", "note": "This is one small glass. Its step scatters from glass to glass by 0.6 to 1.2 V, depending on the layer, so only the mean of many is a prediction. A state's shares are of its weight inside VASP's PAW spheres, and another division would give other shares.", "zero_of_the_shifts": "The blank only adds HfO₂ to HfO₂, which should shift nothing, yet its vacuum step lies 0.26 ± 0.05 V from that of the stack with no layer, for an unknown cause. So the zero of these shifts is unsure by about that much, and those from the blank were mostly more negative than the measured ones.", "threshold_shift_of_all_cells_V": {"mean": -0.34, "standard_error": 0.055, "cells": 128, "mean_from_the_stack_with_no_layer": -0.075}, "r2SCAN": {"vacuum_step_hafnia_less_silica_eV": -1.389, "slab_gap_eV": 2.805, "highest_filled_state_shares": {"O": 0.9, "Si": 0.0, "Hf": 0.01, "Pa": 0.09, "Eu": 0.0}, "lowest_empty_state_shares": {"O": 0.03, "Si": 0.0, "Hf": 0.01, "Pa": 0.96, "Eu": 0.0}, "threshold_shift_V": -0.229, "largest_force_left_eV_per_angstrom": 0.144, "dopants": {"Eu": {"effective_coordination_number": 5.06, "oxygen_bond_angstrom": 2.303, "share_of_its_oxygens_on_Si": 0.58, "share_of_its_oxygens_on_Hf": 0.25}, "Pa": {"effective_coordination_number": 5.74, "oxygen_bond_angstrom": 2.218, "share_of_its_oxygens_on_Si": 0.31, "share_of_its_oxygens_on_Hf": 0.59}}, "Si_O_Si_bridges": 41, "oxygens_on_one_Si": 14, "O_O_bonds": 0}, "structure_from_the_learned_potentials": {"cell_angstrom": [10.5, 10.5, 30.0], "elements": "O O O O O O Si Si O Si Si O Si Si O O O Si O O O O O Si O Si O O O O O O Si O O Si Si Si O Si O O O O Si O O O Si O O Si Si Si O Si O O O Si O Si O O O Si O O O Si O O O Hf O Hf O O Hf O O O O O Hf Hf O O O O O O Hf O Hf O O O O Hf O O O O O O Hf Hf Hf Hf O O Hf O O O Hf Hf O O O Hf O O O Hf Hf Hf O Hf O O O Hf Hf O O Hf O O O O O Hf O Pa O O O O O O Pa O Eu Pa O O O O O O Eu O Pa O Pa O O Pa", "tags": "01001011010111000000111110000110010111011001010100001110001000111111111121122112221212221211211211112221111212112222212221212222212112111211211111111111111111111111111111", "positions_angstrom": [[6.141, 8.973, 7.521], [0.35, 3.35, 12.853], [9.391, 1.949, 9.281], [10.166, 5.298, 6.475], [0.901, 7.733, 10.067], [6.963, 2.756, 8.634], [8.327, 3.206, 9.438], [3.194, 8.835, 13.3], [1.742, 6.793, 5.703], [4.631, 8.93, 10.707], [8.683, 5.002, 7.081], [8.667, 0.153, 11.318], [6.969, 2.688, 18.478], [7.16, 10.342, 11.973], [5.403, 3.307, 6.676], [3.148, 7.397, 7.88], [1.824, 9.548, 8.204], [3.17, 6.574, 6.475], [3.683, 3.306, 8.654], [4.172, 9.455, 9.27], [6.114, 9.469, 11.103], [8.306, 3.181, 13.968], [0.612, 5.512, 11.383], [3.596, 3.442, 10.304], [4.723, 7.34, 10.458], [0.199, 6.823, 6.225], [8.494, 9.266, 6.797], [4.538, 7.1, 5.747], [6.724, 8.22, 5.226], [4.284, 1.803, 13.744], [4.446, 2.308, 11.091], [7.877, 6.436, 6.86], [0.592, 8.653, 8.791], [2.109, 3.461, 10.925], [10.077, 9.801, 9.274], [9.028, 0.407, 9.731], [0.063, 7.024, 11.268], [3.152, 6.055, 14.16], [7.638, 0.006, 9.035], [7.706, 6.422, 11.677], [4.646, 5.764, 14.712], [3.407, 5.007, 6.727], [8.854, 4.558, 8.654], [2.398, 4.822, 13.345], [5.357, 8.448, 6.164], [6.451, 1.67, 15.39], [4.016, 9.436, 6.506], [9.248, 0.775, 14.702], [8.147, 7.855, 6.015], [7.968, 3.675, 6.396], [6.979, 1.038, 6.688], [7.304, 10.127, 7.509], [5.222, 2.232, 12.517], [5.241, 5.88, 10.087], [3.28, 7.239, 13.044], [4.506, 4.257, 7.642], [0.11, 7.644, 7.627], [5.345, 5.358, 8.556], [8.264, 5.261, 12.651], [3.329, 9.028, 7.954], [9.567, 7.525, 5.247], [6.842, 2.643, 7.024], [8.068, 3.265, 11.042], [3.523, 9.418, 11.8], [6.47, 1.237, 12.295], [7.725, 3.737, 12.566], [4.226, 4.856, 10.79], [9.594, 2.237, 16.838], [6.768, 5.743, 10.562], [1.414, 4.326, 12.125], [8.944, 7.108, 10.905], [7.584, 9.614, 13.344], [10.352, 3.552, 24.772], [1.511, 1.358, 20.639], [3.106, 8.244, 17.636], [10.35, 10.243, 23.247], [5.1, 9.124, 22.96], [6.503, 7.538, 20.003], [5.081, 6.11, 20.539], [5.099, 6.402, 22.76], [5.101, 3.873, 22.95], [6.848, 3.553, 24.77], [1.572, 10.387, 18.996], [8.6, 9.128, 22.954], [3.146, 9.05, 19.413], [6.85, 4.991, 23.241], [10.352, 6.359, 24.712], [10.348, 1.109, 24.724], [1.585, 5.033, 19.01], [1.599, 9.123, 22.955], [1.23, 8.031, 19.892], [5.066, 9.99, 19.305], [1.599, 7.65, 24.344], [3.274, 2.382, 20.36], [10.319, 9.125, 18.863], [8.601, 3.878, 22.958], [6.328, 9.589, 16.052], [4.615, 5.303, 18.746], [8.9, 8.325, 20.221], [8.458, 6.415, 20.57], [5.108, 1.152, 22.763], [8.6, 6.405, 22.758], [3.347, 8.799, 24.774], [6.934, 0.261, 20.991], [8.216, 8.644, 17.756], [8.3, 2.865, 19.419], [1.808, 8.398, 16.205], [1.6, 2.404, 24.349], [7.156, 9.333, 19.395], [5.099, 7.652, 24.347], [10.302, 5.563, 21.051], [3.361, 5.086, 21.169], [10.352, 4.989, 23.241], [3.35, 6.356, 24.716], [1.604, 6.4, 22.758], [10.348, 8.8, 24.771], [3.35, 10.237, 23.246], [1.728, 6.258, 20.632], [6.849, 6.359, 24.715], [6.85, 8.801, 24.773], [8.601, 1.157, 22.763], [1.402, 1.225, 17.108], [1.602, 3.871, 22.954], [8.896, 5.863, 18.649], [3.351, 3.55, 24.771], [3.351, 4.989, 23.241], [8.599, 7.655, 24.343], [5.102, 2.405, 24.345], [3.352, 1.108, 24.715], [4.902, 1.108, 20.583], [1.596, 1.15, 22.766], [5.622, 2.683, 19.424], [8.862, 8.259, 15.157], [6.85, 10.243, 23.248], [8.912, 6.882, 16.731], [10.425, 10.469, 21.117], [9.776, 5.018, 16.273], [8.6, 2.405, 24.35], [4.449, 3.291, 16.365], [6.887, 1.1, 17.938], [6.854, 1.11, 24.723], [3.331, 1.608, 17.82], [2.86, 10.393, 16.173], [8.944, 1.387, 20.724], [3.248, 10.443, 21.123], [6.457, 8.064, 14.593], [0.244, 7.657, 17.335], [10.445, 2.572, 21.135], [0.794, 2.211, 18.865], [2.206, 6.657, 15.347], [0.138, 10.1, 16.86], [1.232, 1.703, 15.105], [10.286, 4.055, 18.262], [0.198, 7.809, 12.621], [6.13, 4.252, 15.401], [4.63, 0.896, 15.727], [4.511, 9.254, 14.223], [8.922, 0.161, 19.06], [7.11, 6.386, 15.832], [1.449, 3.472, 16.882], [3.604, 7.505, 20.549], [6.868, 5.212, 21.12], [9.972, 9.43, 13.661], [1.83, 9.229, 14.117], [8.26, 0.408, 16.406], [6.08, 3.635, 12.862], [3.533, 3.622, 18.283], [6.743, 7.238, 12.691], [7.062, 3.747, 17.306], [10.318, 3.11, 14.89]]}, "structure_after_r2SCAN": {"cell_angstrom": [10.5, 10.5, 30.0], "elements": "O O O O O O Si Si O Si Si O Si Si O O O Si O O O O O Si O Si O O O O O O Si O O Si Si Si O Si O O O O Si O O O Si O O Si Si Si O Si O O O Si O Si O O O Si O O O Si O O O Hf O Hf O O Hf O O O O O Hf Hf O O O O O O Hf O Hf O O O O Hf O O O O O O Hf Hf Hf Hf O O Hf O O O Hf Hf O O O Hf O O O Hf Hf Hf O Hf O O O Hf Hf O O Hf O O O O O Hf O Pa O O O O O O Pa O Eu Pa O O O O O O Eu O Pa O Pa O O Pa", "tags": "01001011010111000000111110000110010111011001010100001110001000111111111121122112221212221211211211112221111212112222212221212222212112111211211111111111111111111111111111", "positions_angstrom": [[6.141, 8.973, 7.521], [0.503, 3.464, 12.986], [9.391, 1.949, 9.281], [10.166, 5.298, 6.475], [0.977, 7.767, 10.075], [6.963, 2.756, 8.634], [8.333, 3.203, 9.429], [3.37, 8.729, 13.245], [1.742, 6.793, 5.703], [4.732, 8.933, 10.669], [8.683, 5.002, 7.081], [8.726, 0.148, 11.322], [7.13, 2.596, 18.468], [7.238, 10.322, 11.988], [5.403, 3.307, 6.676], [3.148, 7.397, 7.88], [1.824, 9.548, 8.204], [3.17, 6.574, 6.475], [3.683, 3.306, 8.654], [4.172, 9.455, 9.27], [6.206, 9.482, 11.066], [8.368, 3.184, 13.96], [0.878, 5.589, 11.479], [3.636, 3.416, 10.303], [4.841, 7.347, 10.428], [0.199, 6.823, 6.225], [8.494, 9.266, 6.797], [4.538, 7.1, 5.747], [6.724, 8.22, 5.226], [4.398, 1.693, 13.75], [4.522, 2.297, 11.08], [7.877, 6.436, 6.86], [0.592, 8.653, 8.791], [2.165, 3.396, 10.965], [10.077, 9.801, 9.274], [9.036, 0.407, 9.728], [0.138, 7.003, 11.238], [3.479, 5.987, 14.03], [7.638, 0.006, 9.035], [7.826, 6.358, 11.579], [5.026, 5.875, 14.513], [3.407, 5.007, 6.727], [8.854, 4.558, 8.654], [2.756, 4.712, 13.292], [5.357, 8.448, 6.164], [6.536, 1.638, 15.44], [4.016, 9.436, 6.506], [9.194, 0.848, 14.752], [8.147, 7.855, 6.015], [7.968, 3.675, 6.396], [6.979, 1.038, 6.688], [7.304, 10.127, 7.509], [5.291, 2.194, 12.508], [5.281, 5.86, 10.09], [3.43, 7.154, 12.896], [4.506, 4.257, 7.642], [0.11, 7.644, 7.627], [5.345, 5.358, 8.556], [8.33, 5.23, 12.622], [3.329, 9.028, 7.954], [9.567, 7.525, 5.247], [6.842, 2.643, 7.024], [8.115, 3.24, 11.036], [3.654, 9.42, 11.801], [6.558, 1.233, 12.264], [7.776, 3.714, 12.55], [4.24, 4.851, 10.777], [9.659, 2.163, 16.93], [6.8, 5.657, 10.564], [1.604, 4.333, 12.178], [9.08, 6.864, 10.704], [7.632, 9.617, 13.378], [10.554, 3.393, 24.64], [1.726, 1.188, 20.498], [3.41, 8.051, 17.585], [10.553, 10.083, 23.115], [5.303, 8.965, 22.828], [6.709, 7.36, 19.973], [5.284, 5.926, 20.437], [5.302, 6.243, 22.629], [5.304, 3.713, 22.819], [7.051, 3.394, 24.638], [1.791, 10.228, 18.869], [8.803, 8.968, 22.822], [3.354, 8.874, 19.342], [7.053, 4.832, 23.109], [10.555, 6.199, 24.58], [10.551, 0.95, 24.592], [1.751, 4.894, 18.856], [1.802, 8.963, 22.823], [1.437, 7.873, 19.789], [5.27, 9.799, 19.246], [1.802, 7.491, 24.212], [3.488, 2.176, 20.236], [10.524, 9.013, 18.846], [8.804, 3.718, 22.826], [6.477, 9.54, 16.013], [4.835, 5.145, 18.677], [9.098, 8.183, 20.162], [8.655, 6.274, 20.485], [5.311, 0.992, 22.631], [8.803, 6.245, 22.626], [3.55, 8.639, 24.642], [7.133, 0.084, 20.905], [8.373, 8.486, 17.728], [8.472, 2.739, 19.416], [2.128, 8.213, 16.154], [1.803, 2.244, 24.217], [7.32, 9.134, 19.371], [5.302, 7.492, 24.215], [10.503, 5.383, 20.923], [3.542, 4.909, 21.04], [10.555, 4.83, 23.109], [3.554, 6.196, 24.584], [1.807, 6.24, 22.626], [10.551, 8.64, 24.639], [3.553, 10.077, 23.114], [1.927, 6.087, 20.508], [7.052, 6.2, 24.583], [7.053, 8.641, 24.641], [8.804, 0.998, 22.631], [1.629, 1.056, 16.97], [1.805, 3.711, 22.822], [9.145, 5.782, 18.575], [3.554, 3.39, 24.639], [3.554, 4.829, 23.109], [8.802, 7.495, 24.211], [5.304, 2.246, 24.213], [3.556, 0.948, 24.584], [5.111, 0.939, 20.483], [1.799, 0.991, 22.634], [5.787, 2.57, 19.415], [8.991, 8.337, 15.203], [7.053, 10.083, 23.116], [9.145, 6.782, 16.694], [10.628, 10.303, 20.959], [9.943, 4.871, 16.293], [8.803, 2.245, 24.218], [4.538, 3.426, 16.392], [7.043, 1.032, 17.911], [7.057, 0.951, 24.591], [3.633, 1.446, 17.571], [2.967, 10.179, 16.1], [9.119, 1.217, 20.624], [3.447, 10.274, 21.007], [6.679, 7.958, 14.534], [0.488, 7.606, 17.212], [10.645, 2.397, 20.895], [1.288, 2.165, 18.729], [2.562, 6.528, 15.273], [0.176, 10.063, 16.869], [1.188, 1.345, 14.978], [10.426, 3.866, 18.237], [0.0, 7.85, 12.563], [6.373, 4.158, 15.389], [4.832, 0.703, 15.687], [4.669, 9.085, 14.215], [9.071, 0.017, 18.962], [7.403, 6.312, 15.753], [1.499, 3.251, 16.646], [3.801, 7.316, 20.436], [7.08, 5.047, 21.01], [10.238, 9.569, 13.726], [1.995, 9.032, 14.068], [8.469, 0.167, 16.515], [6.131, 3.604, 12.843], [3.66, 3.496, 18.24], [6.981, 7.314, 12.569], [7.243, 3.721, 17.368], [10.369, 2.918, 14.914]]}, "run_times": ["melt and quench of 2 cells with the learned potential PET-MAD, 64 runs (170 atoms): 2,748 to 5,863 s each on 4 vCPUs (AMD EPYC, Intel Xeon).", "r²SCAN relaxation in VASP, 128 runs (170 atoms): 1,240 to 6,112 s each on 16 vCPUs (AMD EPYC, Intel Xeon).", "HSE06 single point in VASP, 4 runs (170 atoms): 1,778 to 3,280 s each on 16 vCPUs (AMD EPYC)."]}